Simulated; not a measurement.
{"formula": "Fe5Pt6Cu", "space_group": "Cmmm", "property": "orbital make-up of the electronic states", "method": {"name": "r²SCAN, with Löwdin's projections of the states", "program": "our DFT code", "known_error": "In our tests on 61 crystals, our DFT code and VASP agreed within 0.05 eV on a centre and 1 point on a share nine times in ten, but another choice of orbitals often changes a share by 10 to 60% of itself, and typically moves a centre by 0.1 eV, or by 0.3 for an early metal's d and 0.7 for a metal's p."}, "notes": ["Our DFT code projects the states on free atoms' orbitals, made orthogonal by Löwdin's method, and our own script averages over energy, so counts and shares are approximate.", "A shell's centre is the mean energy of the middle 80% of its filled states, over all its element's atoms, and its marks are the means around their 10% and 90% points. Its count includes its share of the bonds, so a formally empty shell has one too.", "Energies are from the Fermi level, and states are counted down to −12 eV. A shell may have gaps between its marks, so its centre is a mean and needn't be a level. Weight in a distant band can pull a mark far out, and the centre too.", "Densities of states are of both spins, and are converged to about 5%, except beside narrow peaks and in dips. Those at the Fermi level are averaged over about 0.1 eV, so beside a steep edge they take in its tail.", "The rest of the states lies in shells that aren't named, such as most elements' outer s, or in no orbital, as between the atoms. Most metals' empty p shells aren't projected on, so their neighbours' counts and shares take in part of that weight.", "These states are calculated without spin–orbit coupling, which would split Pt 5d.", "The remaining notes are on the crystal's structure and ground state.", "r²SCAN puts the magnetic metals Cr, Fe and Co too low in energy beside many of their compounds, so one that has been made can seem unstable, most of all where that element is among its competing phases.", "r²SCAN can give a metal moments that are too large, or that the real one lacks, and can choose the wrong order."], "structure": {"cell": {"a": 3.914, "b": 11.699, "c": 7.286}, "sites": [["Fe", "2a", 0, 0, 0], ["Fe", "4i", 0, 0.326, 0], ["Fe", "4j", 0, 0.3403, 0.5], ["Pt", "4l", 0, 0.5, 0.2448], ["Pt", "8n", 0, 0.1672, 0.2568], ["Cu", "2d", 0, 0, 0.5]], "relaxed_in": "r²SCAN", "starting_structure": "a calculated one from the Alexandria database"}, "values": {"filled_shells": {"Fe 3d": {"electrons_per_atom": 6.5, "centre_eV": -3.59, "lower_mark_eV": -5.8, "upper_mark_eV": -0.9}, "Pt 5d": {"electrons_per_atom": 9.1, "centre_eV": -3.82, "lower_mark_eV": -6.1, "upper_mark_eV": -1.5}, "Cu 3d": {"electrons_per_atom": 9.7, "centre_eV": -2.77, "lower_mark_eV": -4.7, "upper_mark_eV": -1.5}}, "states_at_the_fermi_level_per_eV_per_atom": 0.45, "mean_states_per_eV_per_atom_in_ranges_from_the_fermi_level": {"−1.5 to 0 eV": 0.78, "−0.3 to 0 eV": 0.53, "0 to 0.3 eV": 0.45, "0 to 1.5 eV": 0.84}, "shares_at_the_fermi_level_percent": {"Fe 3d": 54, "Pt 5d": 23, "Cu 3d": 3, "the rest": 21}, "states_at_the_fermi_level_per_eV_per_atom_of_its_element": {"Fe 3d": 0.58, "Pt 5d": 0.2, "Cu 3d": 0.16}}, "ground_state": {"method": "r²SCAN", "program": "our DFT code", "energy_above_hull_meV_per_atom": 13, "magnetic_order": "ferromagnetic"}, "notes_on_the_results": {"notes": ["Within 1.5 eV of the Fermi level the density of states, per eV and atom and averaged over about 0.1 eV, is highest (1.31) at the upper end of that range. Within 1.5 eV of the Fermi level it is lowest (0.45) at the Fermi level."]}, "run_times": {"this_property": ["Our DFT code, r²SCAN single point with density of states (12 atoms, 500 k-points, 2,916-point k-mesh for the density of states, spin-polarised): 3.6 min on 16 vCPUs (Intel Xeon)."]}}